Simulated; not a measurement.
{"formula": "SrZn2Sb2", "space_group": "P-3m1", "property": "point defect", "of": {"defect": "Sr on Zn's site"}, "method": {"name": "HSE06 supercell at one k-point, with the atoms held where r²SCAN+rVV10 left them after a search in PBEsol, and corrected for its size", "program": "VASP 6.6.1, with our DFT code for the band gap and the permittivities, and pydefect 0.10.1 for the correction", "known_error": "This sort of defect wasn't checked systematically, but donors' levels deeper than 0.1 eV were 0.3 eV from measured ones on average, and anion vacancies' 0.5 eV; those tests had no host whose gap r²SCAN closes."}, "notes": ["An electron that might trap itself beside it wasn't sought. Only the nearest neighbours are listed, so longer bonds may be left out."], "caution": "Some of these results are doubtful; see the notes after them.", "values": {"host_band_gap_eV": 0.38, "stable_charges": [0], "transition_levels": []}, "structure": {"cell": {"a": 4.486, "c": 7.684}, "sites": [["Sr", "1a", 0, 0, 0], ["Zn", "2d", "1/3", "2/3", 0.3669], ["Sb", "2d", "1/3", "2/3", 0.729]], "relaxed_in": "r²SCAN+rVV10", "starting_structure": "a measured one from the Crystallography Open Database"}, "ground_state": {"method": "r²SCAN+rVV10", "program": "our DFT code", "energy_above_hull_meV_per_atom": 0, "magnetic_order": "none"}, "notes_on_the_results": {"notes": ["Charges from +2 to −2 were calculated, in a supercell of 50 atoms whose images lie 10.9 Å apart. There, at one mean-value k-point, away from Γ, VASP relaxed 15 defect structures with PBEsol, and then, with r²SCAN+rVV10, the best at each charge that the defect held. A relaxation stops, often at its first step in the second functional, once it is predicted to gain under 4 meV more in the first or 8 meV in the second, and that gain is counted. One that runs out of steps may have up to 50 meV left. The size correction (after Kumagai and Oba) uses a static permittivity of 18 to 21 by axis, from our DFT code's perturbation theory with r²SCAN. That functional gives this crystal next to no gap, so the permittivity is a rough one, from a coarse k-mesh that avoids the points of high symmetry.", "VASP then ran HSE06 on one of the defect's structures and on the perfect cell, with the atoms held. Those are the states that were stable in r²SCAN or might become so, and the hybrid hasn't tested any other charge. The valence-band top is the perfect cell's highest level, moved by r²SCAN's step from its k-point to the true top, and the gap of 0.4 eV is HSE06's by our DFT code. Spin–orbit coupling is left out, and may narrow that gap by up to a few tenths of an eV.", "The defect is neutral at every Fermi level, with no level found in the gap. No positive state was found to be stable in the gap. No negative state was found to be stable in the gap.", "Counting from the valence-band top, the study from r²SCAN+rVV10's energies, in the same gap, has no level in the gap.", "At a charge of 0, it has 4 Sb at 3.00 Å and 3 Zn at 3.27 to 3.32 Å, where Zn had 4 Sb at 2.69 to 2.78 Å and 3 Zn at 3.30 Å.", "In r²SCAN+rVV10 the crystal's bands meet or nearly do, so its step to the valence-band top is rough.", "The remaining notes are on the crystal's structure and ground state.", "Learned potentials relaxed some other structures of this formula and put them higher, and DFT didn't calculate them, so one may still be lower.", "The ground state's bands, in r²SCAN+rVV10, touch or overlap only slightly, and that functional can close a real gap."]}, "run_times": {"this_property": ["Our DFT code, r²SCAN single point, 2 runs (5 atoms): 6 s (75 k-points) and 9 s (847 k-points) on 4 vCPUs (AMD EPYC).", "Our DFT code, r²SCAN single point with band energies, 2 runs (5 atoms, 375 k-points): 7 s (bands at 9 k-points) and 15 s (bands at 203 k-points) on 4 vCPUs (AMD EPYC).", "Our DFT code, r²SCAN single point with band energies (5 atoms, 375 k-points, bands at 679 k-points): 8 s on 16 vCPUs (AMD EPYC).", "Our DFT code, HSE06 single point with band energies, 4 runs (5 atoms, 144 k-points): from 32 s (bands at 1 k-point) to 52 s (bands at 4 k-points) on 16 vCPUs (AMD EPYC), summing to 3.0 min.", "Our DFT code, r²SCAN single point with band energies (5 atoms, 196 k-points, bands at 4 k-points): 6 s on 4 vCPUs (AMD EPYC).", "Our DFT code, r²SCAN DFPT permittivity and Born charges with their ground state (5 atoms, 75 k-points): 2.4 min on 4 vCPUs (AMD EPYC).", "Our DFT code, r²SCAN DFPT Γ-point phonons with their ground state (5 atoms, 75 k-points): 4.7 min on 4 vCPUs (AMD EPYC).", "pydefect, finite-size charge corrections, 12 runs: 2 to 3 s each on 4 vCPUs (AMD EPYC), summing to 27 s.", "Its runs, timed or not, include those on the perfect crystal, and the semilocal search for the defect's structures."]}}